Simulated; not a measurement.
{"formula": "K2HfTe3O12", "space_group": "R-3m", "property": "Bader charges", "method": {"name": "r²SCAN, with Bader's analysis of the density", "program": "our DFT code", "known_error": "In our tests on over 100 crystals, our DFT code's and VASP's mean charges of an element differed by 0.01 e in the median, and by about 0.3 e at most, in perchlorates, where our DFT code's match a calculation with all the electrons."}, "notes": ["A Bader charge is not an oxidation state: in a salt it's usually smaller, and in an alloy it also counts how the atoms share the space.", "Our own script averages the atoms' charges, and gives any maximum of the density on a bond between two like atoms of a non-metal or metalloid to those atoms.", "The values leave out spin–orbit coupling.", "The remaining notes are on the crystal's structure and ground state.", "The gap in r²SCAN is typically 20 to 30% too narrow, by our tests."], "structure": {"cell": {"a": 7.213, "c": 17.996}, "sites": [["K", "6c", 0, 0, 0.3717], ["Hf", "3a", 0, 0, 0], ["Te", "9d", 0.5, 0, 0.5], ["O", "18h", 0.1318, 0.8682, 0.1883], ["O", "18h", 0.1352, 0.8648, 0.9349]], "relaxed_in": "r²SCAN", "starting_structure": "a calculated one from the Alexandria database"}, "values": {"mean_charges_e": {"K": 0.92, "Hf": 2.77, "Te": 3.52, "O": -1.27}, "mean_basin_volumes_Å3": {"K": 23.6, "Hf": 9.8, "Te": 8.3, "O": 15.5}}, "ground_state": {"method": "r²SCAN", "program": "our DFT code", "energy_above_hull_meV_per_atom": 0, "magnetic_order": "none"}, "run_times": {"this_property": ["Our DFT code, r²SCAN single point with Bader charges (18 atoms, 5×5×5 k-mesh): 12 s on 4 vCPUs (AMD EPYC)."]}}